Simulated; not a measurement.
{"formula": "Sm2O2S", "space_group": "P-3m1", "property": "refractive index and optical absorption", "method": {"name": "r²SCAN by independent particles, moved to HSE06's gap, without excitons, local fields, phonons or spin–orbit coupling", "program": "our DFT code"}, "notes": ["The 4f electrons of Sm are held in the core, so every transition from or to them is missing, and the real crystal can absorb light below these onsets.", "The onsets share the error of HSE06's gap. In our tests on six semiconductors with 4f electrons in the core, HSE06's gap was narrower than the measured one, mostly an edge of absorption, by 0.35 eV on average and by up to 0.6.", "The remaining notes are on the crystal's structure and ground state.", "Sm is calculated as trivalent, with its 4f electrons held in the core, so their moment and levels are left out. Its PAW file is pslibrary's, regenerated with an added f projector that was set by agreement with VASP.", "The gap in r²SCAN is usually too narrow, but the 4f levels that are left out, above all Pr's and Tb's, can really lie inside a wide gap, and make the real one narrower still."], "structure": {"cell": {"a": 3.9, "c": 6.737}, "sites": [["Sm", "2d", "1/3", "2/3", 0.2816], ["O", "2d", "1/3", "2/3", 0.6289], ["S", "1a", 0, 0, 0]], "relaxed_in": "r²SCAN", "starting_structure": "a measured one from the Crystallography Open Database"}, "values": {"refractive_index_at_long_wavelengths": 2.18, "electronic_permittivity": 4.74, "refractive_index_at_589_nm": 2.24, "birefringence_at_long_wavelengths": 0.002, "birefringence_at_589_nm": 0.0, "abbe_number": 28, "onset_of_direct_absorption_at_1_per_μm_eV": 4.77, "onset_above_band_gap_eV": 0.79, "onset_of_direct_absorption_at_10_per_μm_eV": 5.25, "direct_absorption_at_589_nm_per_μm": 0, "efficiency_of_an_ideal_solar_cell_0.5_μm_thick_by_direct_absorption_percent": 0.0}, "ground_state": {"method": "r²SCAN", "program": "our DFT code", "energy_above_hull_meV_per_atom": 0, "magnetic_order_without_4f_moments": "none"}, "notes_on_the_results": {"notes": ["Every transition is moved up by 0.63 eV, which makes the least direct gap 4.45 eV, as in HSE06. The band gap in HSE06 is 3.98 eV, and without phonons nothing is absorbed between the two.", "The transition across r²SCAN's least direct gap, at Γ, is weak: its Kane energy 2|p|²/m is 0.05 eV, as a mean over polarisations (0.08 across c and 0.00 along c). That is summed over the 2 transitions within about 0.03 eV of the lowest. The first transition at that point whose mean Kane energy is 1 eV or more lies 1.01 eV higher.", "Direct absorption that is under 1 per μm, but can still matter in a thick piece, begins at the least direct gap of 4.45 eV.", "Some polarisation reaches 1 per μm at 4.70 eV, and at 4.82 eV all of them do, a spread of 0.12 eV. By axis, it is first reached at 4.82 eV across c and 4.70 eV along c.", "Up to 11 eV, the mean ε₂, smoothed, has a peak of 11 at 8.4 eV."], "on_the_method": {"known_error": "We have no test with 4f electrons held in the core, and in our tests on 54 other crystals with direct gaps over 1.2 eV, it missed the refractive index measured below the gap by 3% on average."}}, "run_times": {"this_property": ["Our DFT code, HSE06 single point with band energies (5 atoms, 75 k-points, bands at 3 k-points): 16 s on 16 vCPUs (AMD EPYC).", "Our DFT code, r²SCAN single point with independent-particle optics, 2 runs (5 atoms, 240 k-points): 6 s (1 k-point for the optics, 21 empty bands) and 51 s (29 empty bands) on 4 vCPUs.", "Together these used 8.1 vCPU-minutes."]}}